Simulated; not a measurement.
{"formula": "YMgRu", "space_group": "P-62m", "property": "electric field gradients and quadrupole couplings", "method": {"name": "r²SCAN", "program": "dft", "known_error": "In our tests on 74 crystals, 83 quadrupole couplings of various elements lay typically 10% from the measured ones, and within 25% four times in five, though small ones can be far off."}, "notes": ["The gradients are for atoms at rest. Vzz is the tensor's principal value of largest size. A coupling is the size of eQVzz/h, for the isotope's tabulated quadrupole moment Q (Stone, IAEA, INDC(NDS)-0833, 2021). A site's number counts its element's sites in the structure's order."], "caution": "Some of these results are doubtful; see the notes after them.", "structure": {"cell": {"a": 7.147, "c": 4.124}, "sites": [["Y", "3f", 0.4165, 0, 0], ["Mg", "3g", 0.7592, 0, 0.5], ["Ru", "1a", 0, 0, 0], ["Ru", "2d", "1/3", "2/3", 0.5]], "relaxed_in": "r²SCAN", "starting_structure": "a calculated one from the Open Quantum Materials Database"}, "values": {"sites": {"Y": {"Vzz_1e21_V_per_m2": 1.75, "asymmetry": 0.38}, "Mg": {"Vzz_1e21_V_per_m2": -0.77, "asymmetry": 0.09, "Vzz_axis": "at right angles to c", "isotope": "25Mg", "quadrupole_coupling_size_MHz": 3.7, "highest_NQR_line_MHz": 1.11}, "Ru1": {"Vzz_1e21_V_per_m2": -1.53, "asymmetry": 0.0, "isotope": "101Ru", "quadrupole_coupling_size_MHz": 17.0, "highest_NQR_line_MHz": 5.1}, "Ru2": {"Vzz_1e21_V_per_m2": 2.76, "asymmetry": 0.0, "isotope": "101Ru", "quadrupole_coupling_size_MHz": 30.7, "highest_NQR_line_MHz": 9.21}}}, "ground_state": {"method": "r²SCAN", "program": "dft", "energy_above_hull_meV_per_atom": 55, "magnetic_order": "none"}, "notes_on_the_results": {"notes": ["Among the atoms of Mg, Vzz lies along 3 different directions.", "At Y, Ru1 and Ru2, a coarser mesh of k-points may change the gradient by up to a quarter, or by 0.04 × 10²¹ V/m² where it is small."]}, "run_times": {"this_property": ["r²SCAN single point with electric field gradients (9 atoms, 2,880 k-points): 19 s on 16 vCPUs (AMD EPYC).", "r²SCAN single point with electric field gradients (9 atoms, 1,296 k-points): 30 s on 4 vCPUs (AMD EPYC).", "Together these used 7.1 vCPU-minutes."]}}